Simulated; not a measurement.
{"formula": "Zr8N5", "space_group": "P-4m2", "property": "surface energy and work function", "of": {"face": "(0 0 1)", "terminations": ["Zr, with 2 N at 0.13 Å beneath it as cut", "ZrN, with Zr at 0.11 Å beneath it as cut"]}, "method": {"name": "r²SCAN on a slab", "program": "dft", "known_error": "In our r²SCAN tests, work functions were 0.2 eV too low on average and up to 0.7 (37 faces of 16 crystals), and five elements' mean surface energies within 21% of measurement; compounds' are untested."}, "notes": ["The surface stress is rough: in our test on one face of a metal, it went from 0.8 to 1.9 N/m with the mesh and the thickness.", "The cut breaks 38.4 Zr–Zr (3.13 to 3.40 Å) and 14.4 Zr–N (2.18 to 2.39 Å) bonds per nm², for the two new faces together.", "The slab's two sides differ, so its energy and stress are their means, and any pair of numbers is in the order of the terminations.", "The slab is bare and stoichiometric. A learned potential (PET-OMat) chose its cut and starting positions, from which r²SCAN relaxed it, with its middle held. A reconstruction may have been missed, and no other thickness was tried."], "structure": {"cell": {"a": 4.564, "c": 9.342}, "sites": [["Zr", "2e", 0, 0, 0.2421], ["Zr", "2f", 0.5, 0.5, 0.2561], ["Zr", "2g", 0, 0.5, 0.0135], ["Zr", "2g", 0, 0.5, 0.4858], ["N", "1a", 0, 0, 0], ["N", "1b", 0.5, 0.5, 0], ["N", "1c", 0.5, 0.5, 0.5], ["N", "2g", 0, 0.5, 0.2469]], "relaxed_in": "r²SCAN", "starting_structure": "a calculated one, made by putting other elements into a structure from the Materials Project or the Crystallography Open Database and relaxing it with the learned potential PET-OMat", "slab": {"atoms": 26, "thickness_A": 18.7, "surface_cell": {"a": 4.56, "b": 4.56, "gamma": 90.0}}}, "values": {"mean_surface_energy_J_per_m2": 1.66, "work_function_eV": [2.35, 3.17], "mean_tensile_surface_stress_averaged_over_directions_N_per_m": 4.5, "outer_atoms_move_out_from_slab_middle_A": [{"Zr": -0.15}, {"N": 0.11, "Zr": -0.1}]}, "ground_state": {"method": "r²SCAN", "program": "dft", "energy_above_hull_meV_per_atom": 31, "magnetic_order": "none"}, "notes_on_the_results": {"notes": ["Another cut of this face gives 1.75 J/m², as the mean of its two sides."]}, "run_times": {"this_property": ["The learned potential PET-OMat, first guess at the structure, which DFT may not use (13 atoms): 10 s on 4 vCPUs (AMD EPYC).", "The learned potential PET-OMat, screening and relaxations of candidate slabs, 3 runs (at most 112 atoms): from 59 s (1 face) to 3.6 min (12 faces) on 16 vCPUs, summing to 5.9 min.", "r²SCAN relaxation in a fixed cell, 2 runs (cell with vacuum): 5 s (26 atoms, 64 k-points, 6 steps) and 5 s (39 atoms, 32 k-points, 5 steps) on one H100 GPU.", "r²SCAN relaxation in a fixed cell (26 atoms, 64 k-points, cell with vacuum, 5 steps): 88 s on 4 vCPUs (AMD EPYC 9R45).", "r²SCAN relaxation in a fixed cell, 2 runs (39 atoms, 32 k-points, cell with vacuum): 54 s (6 steps) and 96 s (7 steps) on 16 vCPUs (AMD EPYC).", "r²SCAN single point (39 atoms, 72 k-points, cell with vacuum): 5 s on one H100 GPU.", "r²SCAN single point, 6 runs: from 9 s (13 atoms, 1,008 k-points) to 82 s (39 atoms, 72 k-points, cell with vacuum) on 16 vCPUs, summing to 4.9 min.", "r²SCAN single point (26 atoms, 144 k-points, cell with vacuum): 3.6 min on 4 vCPUs (Intel Xeon Platinum 8488C).", "Together these used 3.9 vCPU-hours and 14 s of an H100.", "These runs were for 5 cuts of its faces together."]}}